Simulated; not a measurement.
{"formula": "SbAs3Se6", "space_group": "P2_1/m", "property": "point defect", "of": {"defect": "interstitial As"}, "method": {"name": "r²SCAN+rVV10 supercell at one k-point, searched from several starting structures in PBEsol, corrected for its size, and set against HSE06's band edges", "program": "VASP 6.6.1, with our DFT code for the band edges and the permittivity, and pydefect 0.10.1 for the correction", "known_error": "This sort of defect wasn't checked systematically, but donors' levels deeper than 0.1 eV were 0.4 eV from measured ones on average, and anion vacancies' 0.6 eV; formation energies were 0.5 eV off for Schottky and Frenkel pairs, nearly all in halides, and a like calculation of neutral oxygen vacancies was 0.8 eV off."}, "notes": ["Charges from +3 to +1 were calculated, in a supercell of 60 atoms whose images lie 11.4 Å apart. There, at one mean-value k-point, away from Γ, VASP relaxed twelve defect structures with PBEsol, and then, with r²SCAN+rVV10, the best at each charge that the defect held. A relaxation stops, often at its first step in the second functional, once it is predicted to gain under 4 meV more in the first or 8 meV in the second, and that gain is counted. One that runs out of steps may have up to 50 meV left. The size correction (after Kumagai and Oba) uses a static permittivity of 16 to 118 by axis.", "The remaining notes are on the crystal's structure and ground state.", "Without spin–orbit coupling, a narrow gap in r²SCAN+rVV10 of a compound of Sb, Te, Hg or Tl can be too wide as well as too narrow."], "caution": "Some of these results are doubtful; see the notes after them.", "values": {"host_band_gap_eV": 0.94, "stable_charges": [3, 2, 1, 0], "further_charges_may_be_stable": true, "transition_levels": [{"charges": "+3/+2", "above_valence_band_eV": 0.69, "below_conduction_band_eV": 0.26}, {"charges": "+2/+1", "above_valence_band_eV": 0.8, "below_conduction_band_eV": 0.15}, {"charges": "+1/0", "above_valence_band_eV": 0.94, "below_conduction_band_eV": 0.0, "kind": "shallow donor"}], "formation_energy_with_fermi_level_at_valence_band_top_eV": {"+3": -0.44, "+2": 0.25, "+1": 1.05, "0": 1.99}, "formation_energy_with_fermi_level_in_mid_gap_eV": 0.98, "growth_for_these_energies": {"favours_the_defect": "most", "chemical_potentials_from_elements_at_0_K_eV": {"As": 0.0}, "in_equilibrium_with": ["the phases into which the crystal would decompose, in its place", "elemental As"]}, "opposite_growth": {"chemical_potentials_from_elements_at_0_K_eV": {"As": -0.33}, "in_equilibrium_with": ["the phases into which the crystal would decompose, in its place", "solid As₂Se₃ from the Materials Project", "solid SbSe₂ (structure by analogy)"], "adds_to_formation_energy_eV": 0.33}, "unpaired_electrons": {"+3": 0, "+2": 1, "+1": 0}, "capture_of_a_carrier": {"charge_before": 2, "captures": "hole", "zero_phonon_line_eV": 0.69, "relaxation_energy_eV": 0.5, "mean_phonon_energy_meV": 11, "huang_rhys_factor": 45.8, "classical_barrier_to_nonradiative_capture_eV": 0.02, "emission_peak_if_radiative_eV": null, "emission_width_at_300_K_eV": null}}, "structure": {"cell": {"a": 11.642, "b": 3.809, "c": 12.126, "beta": 107.32}, "sites": [["Sb", "2e", 0.1679, 0.25, 0.4781], ["As", "2e", 0.3645, 0.25, 0.947], ["As", "2e", 0.5882, 0.25, 0.6299], ["As", "2e", 0.9143, 0.25, 0.1488], ["Se", "2e", 0.14, 0.25, 0.9928], ["Se", "2e", 0.2532, 0.25, 0.2959], ["Se", "2e", 0.5602, 0.25, 0.8944], ["Se", "2e", 0.6041, 0.25, 0.437], ["Se", "2e", 0.7385, 0.25, 0.2149], ["Se", "2e", 0.984, 0.25, 0.6312]], "relaxed_in": "r²SCAN+rVV10", "starting_structure": "a calculated one from the Alexandria database"}, "ground_state": {"method": "r²SCAN+rVV10", "program": "our DFT code", "energy_above_hull_meV_per_atom": 27, "magnetic_order": "none"}, "notes_on_the_results": {"notes": ["Aligned by the mean electrostatic potential, HSE06's valence-band top lies 0.15 eV below r²SCAN+rVV10's, and its conduction-band bottom 0.18 eV above r²SCAN+rVV10's, whose gap is 0.62 eV with the supercell's settings. These values leave out spin–orbit coupling, which narrows the ground state's gap by 0.02 eV. Unless it is said below, a deep level stays put while those edges move, so its depth changes by that edge's shift.", "The level (+1/0) is shallow: no supercell had that charge, and a hydrogen-like model with a calculated band mass of 0.27 free-electron masses binds it by under 0.01 eV.", "At a charge of +3, it has 3 Se at 2.42 to 2.49 Å. At a charge of +2, with one unpaired electron and 45% of the atoms' spin on one Se and one As, it has 3 Se at 2.41 to 2.91 Å and 1 As at 2.70 Å. At a charge of +1, it has 4 Se at 2.46 to 2.87 Å.", "These energies put the crystal 27 meV per atom above its competing phases of other formulas, which is within the functional's error, so it is taken as level with them, which narrows the chemical potentials' range or fixes them.", "At a charge of +2 the defect can capture a hole from the valence-band top, which frees 0.69 eV. The atoms then move, by 6.4 amu^½ Å in mass-weighted distance, and give 0.50 eV to phonons, so the emission peaks at 0.19 eV. Of that relaxation, 0.13 eV is the correction for the cell's size, mostly for the ions' polarisation beyond it. The motion and its forces are only those within the cell. By the forces that set off that motion, the phonons' mean energy is 11 meV, and so the Huang–Rhys factor is 46. That makes the band 0.17 eV wide at half its height in the cold, and 0.38 eV at 300 K. The two states' parabolas cross 0.02 eV up, which is the classical barrier to capture without light. Any error in HSE06's gap passes into these energies. Stiff modes rule the phonons' mean energy, so the Huang–Rhys factor is a lower bound. By these energies so much of what the capture frees goes to phonons that it would hardly give light, so its peak and width are only for information. In our tests in GaN, this method's emission peaks were 0.15 to 0.9 eV too low.", "No run was made at a charge of 0, so a deeper state there isn't ruled out. No run was made at a negative charge, since the search stops where PBEsol shows no level of the defect's own for more electrons, so such a state isn't ruled out. The search stops at a charge of +3, though the defect has more electrons to lose. So a level may be missing, and the formation energy too high where the Fermi level is low.", "With the Fermi level less than 0.15 eV above the valence-band top its energy is below zero, so it would form until it had pushed the Fermi level back.", "The charge +2 is stable by only 0.05 eV, which is within this method's error, so it may not be stable at all. Each charge's spin was chosen in PBEsol, at a k-point that splits degenerate levels, so a higher one may be the true one. Only its likeliest places were calculated, so a lower one may have been missed. Only the nearest neighbours are listed, so longer bonds may be left out."]}, "run_times": {"this_property": ["Our DFT code, r²SCAN single point (20 atoms, 18 k-points): 13 s on 4 vCPUs (AMD EPYC).", "Our DFT code, r²SCAN single point (20 atoms, 72 k-points): 13 s on 16 vCPUs (AMD EPYC).", "Our DFT code, r²SCAN single point with band energies, 3 runs (20 atoms, 48 k-points): from 11 s (bands at 24 k-points) to 31 s (bands at 92 k-points) on 16 vCPUs (AMD EPYC), summing to 55 s.", "Our DFT code, r²SCAN single point with band energies (20 atoms, 42 k-points, bands at 4 k-points): 30 s on 4 vCPUs (AMD EPYC).", "Our DFT code, HSE06 single point with band energies (20 atoms, 36 k-points, bands at 5 k-points): 81 min on 32 vCPUs (AMD EPYC).", "Our DFT code, r²SCAN DFPT Γ-point phonons, permittivity and Born charges with their ground state (20 atoms, 72 k-points, further k-points of its own for the field's response): 9.3 min on 16 vCPUs (AMD EPYC).", "Our DFT code, r²SCAN DFPT Γ-point phonons with their ground state (20 atoms, 320 k-points): 11 min on 16 vCPUs (AMD EPYC).", "pydefect, finite-size charge corrections, 17 runs: 2 to 3 s each on 4 vCPUs (Intel Xeon), summing to 36 s.", "Its runs, timed or not, include those on the perfect crystal, and any on an element, but not those behind its hull of competing phases."]}}